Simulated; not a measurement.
{"formula": "Ge0.619Ti0.381O2", "space_group": "P4_2/mnm", "property": "random alloy", "of": {"alloy": "Ge1-xTixO2", "x": 0.381}, "method": {"name": "r²SCAN on a special quasirandom cell of 126 atoms, at 0 K and without the entropy of mixing; the gap is HSE06's without spin–orbit coupling, self-consistent on one k-point, plus what a dense mesh adds in the end members, and with degenerate band edges averaged", "program": "The DFT code, and icet 4.0 for the arrangement", "known_error": "In our tests on 25 oxides of early transition metals to which it gave 2 to 4 eV, HSE06 missed the measured gap, mostly an edge of absorption, by 0.4 eV on average, and was usually too wide."}, "notes": ["The distances are means over each shared site's 6 nearest atoms.", "The formation energy is relative to ω-Ti (lower in r²SCAN than its usual form), diamond Ge and O₂ molecules.", "The TiO₂ on the hull lies 14 meV per atom below its usual form, which is in space group P4_2/mnm (COD 9001681).", "Our list of phases has no other structure of this formula, so none was compared."], "caution": "Some of these results are doubtful; see the notes after them.", "values": {"band_gap_eV": 3.49, "band_gap_with_spin_orbit_eV": 3.49, "gap_type": null, "bowing_at_this_x_eV": null, "end_members_gaps_in_this_structure_eV": {"GeO2": 3.74, "TiO2": 3.38}, "mixing_energy_meV_per_atom": 21.9, "interaction_parameter_eV_per_shared_site": 0.279, "formation_energy_eV_per_atom": -2.365, "density_g_per_cm3": 5.41, "volume_Å3_per_atom": 9.74, "volume_above_vegards_law_percent": 0.3, "mean_nearest_neighbour_distances_Å": {"Ge–O": 1.9, "Ti–O": 1.95}}, "structure": {"cell": {"a": 4.48, "c": 2.911}, "sites": [[{"Ge": 0.619, "Ti": 0.381}, "2a", 0, 0, 0], ["O", "4f", 0.3054, 0.3054, 0]], "relaxed_in": "r²SCAN", "starting_structure": "one between the relaxed GeO2 and TiO2, both begun in the structure of GeO2, which is a measured one from the Crystallography Open Database"}, "ground_state": {"method": "r²SCAN", "program": "dft", "energy_above_hull_meV_per_atom": 27}, "notes_on_the_results": {"notes": ["The conduction bottom has only 36% of its weight at Γ, unlike an end member's, so the gap counts as neither direct nor indirect. It may be narrower in a larger cell.", "The bowing has no value, since a band edge is unlike the end members'. Taken as they stand, the gaps would give 0.50 eV.", "By a learned potential, TiO2 would distort in this structure and gain 1 meV per atom. Its energy and volume leave that out, while the alloy's cell was free to distort, so the mixing energy may be too low, and the departure from Vegard's law may be the distortion's.", "Among measured and predicted phases the hull is of GeO2 (P4_2/mnm) and TiO2 (I4_1/amd), and lies 5 meV per atom below the end members in this structure, from which the mixing energy is taken.", "The structure is the supercell's average, in GeO2's symmetry, and the atoms lie up to 0.09 Å from its sites. A learned potential took the relaxation's first steps, and DFT finished it."]}, "run_times": {"this_property": ["r²SCAN single point, 7 runs (6 atoms): from 2 s (576 k-points) to 11 s (175 k-points, spin-polarised) on 4 vCPUs, summing to 41 s.", "r²SCAN relaxation, 4 runs (6 atoms): from 3 s (90 k-points, 2 steps) to 16 s (72 k-points, 7 steps) on 4 vCPUs (AMD EPYC), summing to 30 s.", "r²SCAN relaxation (126 atoms, 2×2×2 k-mesh, 7 steps): 14 min on 16 vCPUs (Intel Xeon).", "r²SCAN single point with band energies, 6 runs (6 atoms): from 1 s (160 k-points, bands at 3 k-points) to 5 s (160 k-points, bands at 118 k-points) on 4 vCPUs, summing to 19 s.", "r²SCAN single point with band energies (126 atoms, 1 k-point, bands at 1 k-point): 52 s on 16 vCPUs (AMD EPYC).", "The learned potential PET-MAD, first guess at the structure, which DFT may not use (6 atoms): 14 s on 4 vCPUs (Intel Xeon).", "The learned potential PET-MAD, relaxations of the shaken end members, with the choice of their supercell (126 atoms): 78 s on 4 vCPUs (Intel Xeon).", "HSE06 single point with band energies, 4 runs (6 atoms, bands at 4 k-points): from 18 s (200 k-points) to 26 s (21 k-points) on 16 vCPUs, summing to 87 s.", "icet and the learned potential PET-MAD, search for a special quasirandom structure, and its relaxation to start DFT from (126 atoms): 63 s on 4 vCPUs (AMD EPYC).", "r²SCAN+SOC single point with band energies, 2 runs (6 atoms, 21 k-points, bands at 4 k-points): 7 to 9 s each on 4 vCPUs (AMD EPYC).", "HSE06 single point with unfolded bands (126 atoms, 1 k-point, bands at 1 k-point): 16 min on 16 vCPUs (AMD EPYC).", "Together these used 8.7 vCPU-hours.", "Its runs, timed or not, include those on its pure end members."]}}